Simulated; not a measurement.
{"formula": "YIn2SnSe4", "space_group": "P2/m", "property": "Bader charges", "method": {"name": "r²SCAN+rVV10, with Bader's analysis of the density", "program": "our DFT code", "known_error": "In our tests on over 100 crystals, our DFT code's and VASP's mean charges of an element differed by 0.01 e in the median, and by about 0.3 e at most, in perchlorates, where our DFT code's match a calculation with all the electrons."}, "notes": ["Sites are numbered by element in the order of the structure's list, and are given only where an element's atoms differ by 0.05 e or more.", "A Bader charge is not an oxidation state: in a salt it's usually smaller, and in an alloy it also counts how the atoms share the space.", "Our own script averages the atoms' charges, and gives any maximum of the density on a bond between two like atoms of a non-metal or metalloid to those atoms.", "Electrons between the atoms, as in an electride, count as an atom's unless the density has a maximum there.", "The values leave out spin–orbit coupling."], "values": {"mean_charges_e": {"Y": 1.92, "In": 0.76, "Sn": 0.9, "Se": -1.09}, "charges_of_unlike_sites_e": {"In1": 0.85, "In2": 0.67, "Se1": -1.01, "Se2": -1.16}, "mean_basin_volumes_Å3": {"Y": 15.4, "In": 24.2, "Sn": 24.0, "Se": 31.8}}, "structure": {"cell": {"a": 7.409, "b": 4.096, "c": 7.469, "beta": 108.43}, "sites": [["Y", "1a", 0, 0, 0], ["In", "1f", 0, 0.5, 0.5], ["In", "1g", 0.5, 0, 0.5], ["Sn", "1e", 0.5, 0.5, 0], ["Se", "2m", 0.2365, 0, 0.7578], ["Se", "2n", 0.2282, 0.5, 0.227]], "relaxed_in": "r²SCAN+rVV10", "starting_structure": "a calculated one from the Alexandria database"}, "ground_state": {"method": "r²SCAN+rVV10", "program": "our DFT code", "energy_above_hull_meV_per_atom": 126, "magnetic_order": "none"}, "run_times": {"this_property": ["Our DFT code, r²SCAN+rVV10 single point with Bader charges (8 atoms, 384 k-points): 10 s on 16 vCPUs (AMD EPYC)."]}}